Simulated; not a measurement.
{"material": "amorphous SiO₂/largely crystalline HfO₂ with an oxide layer of 50% La and 50% Li", "family": "dipole layers between amorphous silica and largely crystalline hafnia", "design": {"dopant": "La", "codopant": "Li", "share": 50}, "added_cations_1e14_per_cm2": {"La": 3.63, "Li": 3.63}, "method": "Learned potentials made this structure. NEP89 quenched the two films, and PET-MAD relaxed them, and then, with every mass set to 25 u, melted the middle of the stack at 5000 K, held it at 3200 K for 4.5 ps, cooled it to 1400 K in 9 ps and then to 100 K, and relaxed it. r²SCAN at 500 eV (PAW, Γ point, dipole correction) then relaxed it for up to 12 steps, towards 0.12 eV/Å. Atoms tagged 0 stayed where the potentials put them, and those tagged 2 moved as one body. The undoped stacks' and crystalline oxides' values were calculated beforehand in the DFT code, with the same PAW files. A threshold shift is the vacuum step of a blank, which is the same stack with a layer of HfO₂, less this stack's.", "check_against_measurements": "This method missed its check: for six elements, differences between mean shifts were 0.32 V off, where 0.25 was allowed and predicting no change gives 0.44. That supports a large change's direction, and not its size. The other quantities are unchecked. No measured shift was compared for Li.", "limits": "There is no silicon channel, gate metal or fixed charge, and the layer was put at the interface by hand. The potentials have no explicit long-range electrostatics. PET-MAD's energies favour large dipoles more than r²SCAN's do, so it probably exaggerates differences between layers. The slab's free faces can set its gap. The melt's height is fixed by an assumed volume for each oxide, which the added thickness mostly repeats.", "note": "This is one small glass. Its step scatters from glass to glass by 0.6 to 1.2 V, depending on the layer, so only the mean of many is a prediction. A state's shares are as the DFT code divides it among the atoms, and another division would give other shares.", "zero_of_the_shifts": "The blank only adds HfO₂ to HfO₂, which should shift nothing, yet its vacuum step lies 0.26 ± 0.05 V from that of the stack with no layer, for an unknown cause. So the zero of these shifts is unsure by about that much, and those from the blank were mostly more negative than the measured ones.", "threshold_shift_of_all_cells_V": {"mean": -0.989, "standard_error": 0.079, "cells": 128, "mean_from_the_stack_with_no_layer": -0.724}, "r2SCAN": {"vacuum_step_hafnia_less_silica_eV": 1.662, "slab_gap_eV": 2.256, "highest_filled_state_shares": {"O": 0.95, "Si": 0.0, "Hf": 0.04, "La": 0.0, "Li": 0.0}, "lowest_empty_state_shares": {"O": 0.63, "Si": 0.37, "Hf": 0.0, "La": 0.0, "Li": 0.0}, "threshold_shift_V": -3.27, "largest_force_left_eV_per_angstrom": 0.115, "dopants": {"La": {"effective_coordination_number": 5.37, "oxygen_bond_angstrom": 2.431, "share_of_its_oxygens_on_Si": 0.15, "share_of_its_oxygens_on_Hf": 0.85}, "Li": {"effective_coordination_number": 2.98, "oxygen_bond_angstrom": 1.928, "share_of_its_oxygens_on_Si": 0.18, "share_of_its_oxygens_on_Hf": 0.91}}, "Si_O_Si_bridges": 44, "oxygens_on_one_Si": 7, "O_O_bonds": 0}, "structure_from_the_learned_potentials": {"cell_angstrom": [10.5, 10.5, 28.0], "elements": "O O O Si O Si O Si O O O Si Si O Si O Si O O Si O O O Si Si O O O Si Si O Si O Si O Si O Si O Si O O Si O Si O O O O Si O O O O O O O O O O Si O Si O Si O O O O O Si O Hf Hf O Hf O O O O O O Hf O Hf Hf O Hf O Hf O O O O O Hf Hf Hf O O Hf O Hf O O O O Hf Hf O O O Hf O O O Hf O O Hf O O O Hf O O O O O O Hf O Hf O O O Hf O O Hf O O Hf O La O O O La Li O O O La La O Li O Li Li", "tags": "1110100110100011111010010000001110010101011001001011010100111100100011102221121221221211112211121112121211212121221211222122212121112122121212211111111111111111", "positions_angstrom": [[2.575, 5.88, 9.715], [3.845, 2.079, 11.811], [4.438, 0.762, 9.603], [3.048, 6.274, 8.248], [6.088, 7.947, 11.932], [3.704, 4.766, 5.783], [3.866, 1.414, 7.294], [3.228, 1.258, 13.102], [0.379, 9.256, 11.863], [5.513, 8.206, 5.168], [6.192, 5.312, 11.292], [8.765, 9.824, 6.101], [5.03, 0.634, 8.11], [2.208, 0.648, 5.344], [1.981, 9.386, 11.472], [6.915, 10.498, 11.266], [5.567, 8.047, 8.294], [0.27, 7.085, 10.422], [8.414, 1.499, 9.655], [8.962, 6.721, 6.292], [4.533, 6.316, 13.195], [8.94, 5.704, 7.572], [10.147, 10.12, 5.257], [1.744, 6.546, 10.955], [7.987, 1.631, 8.088], [7.657, 6.452, 5.322], [0.04, 3.918, 8.729], [5.44, 9.821, 7.219], [5.764, 9.775, 5.612], [8.961, 4.293, 8.368], [2.768, 10.291, 12.504], [6.967, 8.901, 11.013], [0.567, 1.398, 8.927], [3.611, 1.467, 5.693], [2.461, 5.691, 5.18], [5.958, 6.385, 12.529], [8.666, 0.412, 7.291], [7.91, 1.337, 11.2], [1.766, 6.825, 7.427], [0.812, 10.314, 8.885], [6.324, 6.992, 7.366], [7.817, 4.36, 9.545], [3.971, 2.277, 10.223], [6.371, 1.542, 8.161], [6.106, 6.777, 5.76], [9.035, 1.05, 12.286], [8.414, 3.063, 7.438], [5.112, 5.533, 5.357], [2.017, 9.934, 9.921], [1.471, 6.856, 5.818], [6.358, 8.73, 9.454], [8.467, 8.311, 11.082], [4.819, 0.511, 5.016], [1.587, 5.47, 12.086], [8.879, 8.308, 6.697], [5.198, 3.326, 9.898], [3.632, 4.993, 7.404], [3.628, 3.132, 5.371], [2.562, 7.872, 11.462], [10.026, 9.45, 9.379], [10.011, 8.498, 10.692], [7.208, 6.091, 13.522], [1.202, 9.896, 5.763], [1.726, 8.403, 5.283], [6.569, 3.944, 10.54], [1.096, 9.805, 7.367], [4.09, 7.516, 8.447], [7.354, 10.024, 5.284], [7.169, 2.779, 11.545], [2.588, 2.844, 9.568], [0.922, 2.828, 9.658], [10.402, 6.494, 5.55], [4.122, 9.396, 22.55], [9.378, 9.391, 22.562], [5.268, 0.643, 22.984], [0.271, 8.873, 16.065], [4.555, 4.842, 15.813], [0.342, 2.391, 21.165], [9.83, 8.893, 17.785], [5.594, 5.895, 21.164], [5.264, 4.145, 22.979], [4.418, 9.979, 18.177], [4.118, 5.892, 22.549], [8.124, 2.391, 20.979], [2.554, 9.21, 18.685], [1.459, 0.643, 21.447], [4.138, 4.393, 18.606], [0.303, 5.238, 15.802], [9.397, 3.859, 19.018], [8.297, 5.481, 18.583], [0.345, 9.392, 21.166], [8.12, 5.894, 20.978], [1.72, 0.572, 19.261], [1.926, 4.652, 14.639], [6.78, 4.202, 19.383], [1.454, 7.641, 21.443], [7.781, 2.466, 18.748], [5.664, 4.399, 17.316], [5.363, 8.142, 15.905], [2.828, 0.647, 22.922], [9.196, 0.347, 14.17], [0.021, 7.637, 22.977], [2.64, 5.767, 18.833], [5.264, 7.643, 22.98], [5.8, 2.289, 17.482], [6.946, 0.687, 19.385], [8.082, 0.643, 22.94], [5.602, 8.226, 17.917], [4.119, 2.392, 22.551], [7.713, 3.906, 17.124], [2.867, 5.889, 20.96], [8.888, 9.008, 14.732], [1.456, 4.141, 21.444], [2.873, 9.404, 20.962], [10.476, 3.352, 16.564], [5.599, 9.396, 21.17], [0.524, 2.565, 18.284], [1.544, 4.033, 19.345], [2.825, 4.144, 22.918], [9.376, 2.388, 22.561], [0.339, 5.89, 21.161], [7.138, 7.921, 19.304], [8.079, 7.643, 22.935], [6.71, 4.143, 21.461], [0.021, 4.14, 22.979], [9.267, 6.143, 16.931], [2.872, 2.39, 20.961], [2.1, 9.046, 16.776], [2.825, 7.645, 22.912], [9.36, 1.203, 18.404], [8.349, 9.696, 18.813], [2.298, 2.272, 17.224], [9.374, 5.889, 22.56], [6.567, 6.246, 17.492], [8.078, 4.142, 22.935], [8.128, 9.4, 20.979], [1.01, 3.827, 13.034], [0.026, 0.64, 22.982], [1.551, 7.558, 19.361], [6.714, 0.644, 21.464], [7.166, 9.511, 17.218], [5.598, 2.393, 21.171], [6.709, 7.644, 21.462], [1.919, 2.077, 13.612], [7.56, 7.255, 15.468], [1.895, 5.595, 17.02], [0.336, 0.245, 15.232], [7.877, 1.362, 15.128], [3.344, 6.668, 15.053], [8.278, 4.618, 13.145], [3.905, 7.37, 18.462], [0.517, 3.014, 11.186], [0.678, 7.174, 15.109], [5.788, 0.509, 15.919], [3.836, 1.938, 18.863], [4.248, 1.026, 14.307], [2.857, 3.881, 16.172], [9.852, 4.307, 14.044], [8.739, 3.015, 15.806], [1.715, 1.49, 15.552]]}, "structure_after_r2SCAN": {"cell_angstrom": [10.5, 10.5, 28.0], "elements": "O O O Si O Si O Si O O O Si Si O Si O Si O O Si O O O Si Si O O O Si Si O Si O Si O Si O Si O Si O O Si O Si O O O O Si O O O O O O O O O O Si O Si O Si O O O O O Si O Hf Hf O Hf O O O O O O Hf O Hf Hf O Hf O Hf O O O O O Hf Hf Hf O O Hf O Hf O O O O Hf Hf O O O Hf O O O Hf O O Hf O O O Hf O O O O O O Hf O Hf O O O Hf O O Hf O O Hf O La O O O La Li O O O La La O Li O Li Li", "tags": "1110100110100011111010010000001110010101011001001011010100111100100011102221121221221211112211121112121211212121221211222122212121112122121212211111111111111111", "positions_angstrom": [[2.554, 5.853, 9.691], [3.842, 2.063, 11.786], [4.428, 0.742, 9.591], [3.048, 6.274, 8.248], [6.08, 7.94, 11.949], [3.704, 4.766, 5.783], [3.866, 1.414, 7.294], [3.241, 1.196, 13.065], [0.375, 9.245, 11.828], [5.513, 8.206, 5.168], [6.12, 5.344, 11.179], [8.765, 9.824, 6.101], [5.03, 0.634, 8.11], [2.208, 0.648, 5.344], [1.98, 9.345, 11.434], [6.884, 10.507, 11.25], [5.575, 8.015, 8.332], [0.237, 7.092, 10.341], [8.406, 1.501, 9.647], [8.962, 6.721, 6.292], [4.46, 6.271, 13.102], [8.94, 5.704, 7.572], [10.147, 10.12, 5.257], [1.679, 6.503, 10.92], [7.987, 1.631, 8.088], [7.657, 6.452, 5.322], [0.04, 3.918, 8.729], [5.44, 9.821, 7.219], [5.764, 9.775, 5.612], [8.961, 4.293, 8.368], [2.82, 10.233, 12.426], [6.951, 8.902, 11.04], [0.565, 1.403, 8.826], [3.611, 1.467, 5.693], [2.461, 5.691, 5.18], [5.904, 6.347, 12.494], [8.666, 0.412, 7.291], [7.897, 1.339, 11.195], [1.766, 6.825, 7.427], [0.792, 10.319, 8.876], [6.324, 6.992, 7.366], [7.798, 4.363, 9.518], [3.961, 2.264, 10.208], [6.371, 1.542, 8.161], [6.106, 6.777, 5.76], [9.034, 1.024, 12.245], [8.414, 3.063, 7.438], [5.112, 5.533, 5.357], [1.998, 9.925, 9.89], [1.471, 6.856, 5.818], [6.364, 8.718, 9.464], [8.454, 8.323, 11.065], [4.819, 0.511, 5.016], [1.432, 5.4, 11.997], [8.879, 8.308, 6.697], [5.19, 3.3, 9.858], [3.632, 4.993, 7.404], [3.628, 3.132, 5.371], [2.517, 7.821, 11.403], [9.996, 9.471, 9.359], [9.993, 8.498, 10.662], [7.155, 5.972, 13.449], [1.202, 9.896, 5.763], [1.726, 8.403, 5.283], [6.544, 3.951, 10.512], [1.096, 9.805, 7.367], [4.09, 7.516, 8.447], [7.354, 10.024, 5.284], [7.159, 2.794, 11.524], [2.59, 2.822, 9.522], [0.924, 2.798, 9.62], [10.402, 6.494, 5.55], [4.174, 9.082, 22.421], [9.43, 9.077, 22.433], [5.32, 0.329, 22.855], [0.341, 8.695, 15.935], [4.592, 4.598, 15.679], [0.394, 2.077, 21.036], [9.889, 8.638, 17.625], [5.646, 5.581, 21.036], [5.316, 3.832, 22.85], [4.479, 9.68, 18.056], [4.17, 5.579, 22.42], [8.176, 2.078, 20.85], [2.614, 8.911, 18.554], [1.512, 0.329, 21.318], [4.192, 4.114, 18.448], [0.314, 5.024, 15.774], [9.434, 3.563, 18.901], [8.3, 5.197, 18.524], [0.397, 9.079, 21.038], [8.172, 5.581, 20.849], [1.77, 0.256, 19.11], [1.936, 4.505, 14.53], [6.808, 3.889, 19.252], [1.506, 7.328, 21.314], [7.834, 2.167, 18.614], [5.713, 4.111, 17.163], [5.433, 7.895, 15.79], [2.88, 0.334, 22.793], [9.251, 0.208, 14.095], [0.074, 7.324, 22.848], [2.701, 5.467, 18.732], [5.316, 7.33, 22.851], [5.835, 1.993, 17.338], [7.006, 0.374, 19.24], [8.134, 0.33, 22.811], [5.663, 7.921, 17.816], [4.171, 2.079, 22.423], [7.752, 3.627, 17.002], [2.919, 5.576, 20.831], [8.914, 8.868, 14.559], [1.508, 3.827, 21.316], [2.925, 9.09, 20.833], [10.534, 3.084, 16.443], [5.652, 9.082, 21.041], [0.558, 2.286, 18.176], [1.598, 3.742, 19.215], [2.877, 3.83, 22.789], [9.428, 2.075, 22.432], [0.391, 5.576, 21.032], [7.211, 7.602, 19.177], [8.131, 7.33, 22.806], [6.762, 3.83, 21.332], [0.073, 3.826, 22.85], [9.29, 5.856, 16.896], [2.924, 2.077, 20.832], [2.183, 8.721, 16.614], [2.877, 7.331, 22.783], [9.412, 0.908, 18.271], [8.409, 9.41, 18.704], [2.336, 2.035, 17.102], [9.426, 5.575, 22.432], [6.593, 5.963, 17.371], [8.13, 3.828, 22.806], [8.18, 9.087, 20.85], [0.967, 3.728, 12.99], [0.078, 0.326, 22.853], [1.618, 7.265, 19.232], [6.766, 0.33, 21.335], [7.243, 9.178, 17.094], [5.65, 2.08, 21.042], [6.761, 7.33, 21.333], [1.893, 1.96, 13.533], [7.706, 7.072, 15.435], [1.936, 5.357, 16.914], [0.394, 0.079, 15.135], [7.903, 1.14, 15.079], [3.395, 6.505, 15.11], [8.172, 4.42, 13.17], [3.942, 7.06, 18.263], [0.5, 2.89, 11.135], [0.562, 6.953, 15.022], [5.819, 0.21, 15.832], [3.874, 1.662, 18.734], [4.284, 0.944, 14.234], [2.906, 3.656, 16.05], [9.808, 4.126, 13.994], [8.786, 2.798, 15.71], [1.641, 1.43, 15.448]]}, "run_times": ["melt and quench of 2 cells with the learned potential PET-MAD, 64 runs (160 atoms): 3,018 to 5,734 s each on 4 vCPUs (AMD EPYC, Intel Xeon).", "r²SCAN relaxation, 128 runs (160 atoms): 147 to 932 s each on 16 vCPUs (AMD EPYC, Intel Xeon).", "HSE06 single point, 4 runs (160 atoms): 391 to 880 s each on 16 vCPUs (AMD EPYC, Intel Xeon)."]}